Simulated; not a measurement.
{"formula": "Ta4AlC3", "space_group": "P6_3/mmc", "property": "barrier to an atom's migration", "of": {"atom": "Al", "mechanism": "interstitial", "path": "the easiest"}, "method": {"name": "r²SCAN in a supercell, on paths from nudged elastic bands in the learned potential PET-MAD", "program": "The DFT code, with UPET 0.3.1 and ASE 3.30 for the paths", "known_error": "For self-interstitials in our tests, plain r²SCAN was within 0.06 eV of the measured barrier in four pure metals, and 0.8 eV above it in platinum."}, "notes": ["The barrier is the least energy, above the lowest form of one isolated interstitial, at which the hops that were found join into an endless path. The energy to make the interstitial, its binding to other defects, and zero-point motion are left out.", "The supercell has 112 atoms and repeats every 8.3 Å, with the crystal's lattice held. The interstitial is neutral, since the crystal is a metal.", "The potential's own figures, the hops' lengths and the size corrections come from structures that the learned potential PET-MAD relaxed and DFT didn't. The potential was trained on r²SCAN.", "Each energy has its own size correction, for the strain between the defect and its periodic copies, which the potential finds in a cell of 224 atoms. The nearest copies lie hardly farther off in the larger cell, so it shows only part of the strain.", "The search follows a limited number of forms and hops, and can miss a lower path.", "Fixed settings of the search for hops, unless a run says otherwise: BFGS relaxes the defect's forms to 0.015 eV/Å or for 150 steps, whichever comes first. Each hop is first relaxed halfway along, in up to 5 of the roomiest ways past the atoms in between. Only hops that may bear on a barrier, and a few more, get a band, by one of those ways. Another way gets one only if its middle lies below that band's top, so a lower way can be missed. A band starts with 5 to 9 images between its ends, and has springs of 1 eV/Å² and the improved tangent. FIRE moves it to 0.3 eV/Å or for 25 steps, and then, with its top image climbing and looser limits for the others, to 0.04 eV/Å or for 80 steps. A band that passes a resting place is split there. A top image that hasn't settled is then moved on its own, by BFGS. A hop is given up if its ends relax to other places, if over 0.12 eV/Å is left on its top image, or if an atom jumps over 2.2 Å between images. In a larger cell BFGS relaxes each form and saddle to 0.01 eV/Å or for 110 steps, with a saddle kept from moving along its band. Any band still running 120 minutes into the search is stopped, and so is any relaxation at 180 minutes.", "Fixed settings of DFT's correction of a hop: it takes up to 10 quasi-Newton steps, which start from the potential's force constants and move no atom over 0.2 Å. They end once the next is predicted to change the energy by under 0.02 eV, or 0.06 after the last that is allowed, and that change is added. A saddle whose first forces reach 0.15 eV/Å (rms) is also tested by a step off it, if any step is left.", "The values leave out spin–orbit coupling."], "caution": "The crystal's structure or ground state is in some doubt; see the notes after the results.", "values": {"barrier_eV": 0.0, "path_crosses_the_crystal": "along a, or along a like direction in a separate row", "hops_calculated_in_DFT": [{"between": "form B and form B", "atoms_move_by_Å": [1.38, 1.29], "saddle_above_the_lowest_form_eV": 0.0}], "energy_above_the_lowest_form_eV": {"form B": 0.0, "form A": 0.01}, "neighbours_of_the_atom_that_moves_farthest": {"at_the_limiting_saddle": "4 Ta at 2.69 to 2.82 Å, 2 more Ta at 3.47 Å, 4 C at 3.56 to 4.15 Å and 4 Al at 2.48 to 2.90 Å", "nearest_other_atom_there": "Ta at 3.58 Å", "nearest_Ta_there_had_they_not_moved": "2.63 to 2.84 Å", "nearest_Ta_when_it_is_on_its_lattice_site": "6 at 2.87 Å"}, "size_correction_in_the_barrier_eV": 0.0, "by_the_learned_potential_alone": {"barrier_eV": 0.05, "energies_along_the_limiting_hop_without_size_correction_eV": [0.02, 0.03, 0.05, 0.06, 0.05, 0.04, 0.02], "limiting_hop_bows_by_Å": 0.0}}, "structure": {"cell": {"a": 3.125, "c": 24.167}, "sites": [["Ta", "4e", 0, 0, 0.1574], ["Ta", "4f", "1/3", "2/3", 0.0553], ["Al", "2c", "1/3", "2/3", 0.25], ["C", "2a", 0, 0, 0], ["C", "4f", "1/3", "2/3", 0.6079]], "relaxed_in": "r²SCAN", "starting_structure": "a measured one from the Crystallography Open Database"}, "ground_state": {"method": "r²SCAN", "program": "dft", "energy_above_hull_meV_per_atom": 4, "magnetic_order": "none"}, "notes_on_the_results": {"notes": ["As the potential relaxes it, without DFT, the interstitial can rest in several forms. Form A is at (0.67, 0.33, 0.25), with 6 Ta at 2.82 Å, 2 C at 3.47 Å and 3 Al at 2.39 Å. Form B, which is 0.01 eV higher, is a pair of Al atoms 2.51 Å apart, in place of one on a site of Al.", "On the potential's interstitial and saddle, r²SCAN found forces of 0.17 eV/Å (rms). Relaxing them in r²SCAN moved atoms by up to 0.10 Å. That took 3 steps for the interstitial and 2 steps for the saddle.", "Of 2 candidate hops, the potential has a finished band for each. With no correction for the cell's size, it has the limiting hop's top at 0.06 eV. The lowest hop that this calculation left to the potential is one from form B to form A, of 1.29 Å along ⟨2 −1 0⟩, with its top at 0.09 eV.", "By the potential alone, on structures that it relaxed and with its size corrections, joining hops into one network in the ab plane takes 0.04 eV more than its own easiest path.", "No barrier is given for all three directions, since the search in the learned potential found no path in all three directions among the hops of up to 5.8 Å that it screened. Longer hops, and paths by way of any but the lowest few resting places, weren't tried.", "In the supercell the potential has 0.06 eV for the saddle that limits its own easiest path, and on the same structures, with no atom moved, a second potential, PET-OMat, has −0.02 eV.", "The remaining notes are on the crystal's structure and ground state.", "Learned potentials relaxed some other structures of this formula and put them higher, and DFT didn't calculate them, so one may still be lower."]}, "run_times": {"this_property": ["The learned potential PET-MAD, relaxations and nudged elastic bands for an interstitial's hops, then single points of the smaller cell in PET-OMat (113 atoms, at least 2 paths, minima and saddles relaxed again with 225 atoms): 5.3 min on 16 vCPUs (AMD EPYC).", "The learned potential PET-MAD, finite-difference Hessian to precondition DFT's steps, 3 runs (113 atoms): 2.1 min each on 4 vCPUs (AMD EPYC), summing to 6.4 min.", "r²SCAN single point, 12 runs (113 atoms, 40 k-points): 3.1 to 3.6 min each on 16 vCPUs (AMD EPYC), summing to 40 min.", "Together these used 13 vCPU-hours."]}}